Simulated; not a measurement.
{"formula": "C10H24AlN3", "space_group": "P-1", "property": "spin–orbit splittings at the band edges", "method": {"name": "r²SCAN with spin–orbit coupling", "program": "dft", "known_error": "In our tests on 11 semiconductors with no atom heavier than tellurium, r²SCAN's split-off energies were typically 5% under the measured ones (in Carrier and Wei, arXiv:cond-mat/0403409), while its gaps are usually too narrow, and its spin splittings have had only one test against measurement (Sakano et al., arXiv:1205.3005)."}, "notes": ["The bands, and so the gap, were made self-consistent with spin–orbit coupling, with no atom moved.", "The crystal has an inversion, which with time reversal keeps every level twofold, so no band's spins are split.", "The remaining notes are on the crystal's structure and ground state.", "In a crystal of molecules, the gap in r²SCAN+rVV10 was typically 35 to 45% narrower than by G₀W₀ in our tests."], "values": {"r²SCAN_gap_without_the_coupling_eV": 4.66, "r²SCAN_gap_with_the_coupling_eV": 4.66, "valence_top_at": "Γ", "conduction_bottom_at": "Γ", "valence_spin_splitting_meV": 0, "valence_spin_splitting_coefficient_α_eV_Å": 0, "conduction_spin_splitting_meV": 0, "conduction_spin_splitting_coefficient_α_eV_Å": 0}, "structure": {"cell": {"a": 8.062, "b": 8.855, "c": 9.568, "alpha": 101.24, "beta": 106.2, "gamma": 109.11}, "sites": [["N", "2i", 0.0099, 0.3597, 0.2856], ["N", "2i", 0.0769, 0.863, 0.6008], ["N", "2i", 0.2591, 0.3325, 0.4736], ["H", "2i", 0.0173, 0.6741, 0.9478], ["H", "2i", 0.0559, 0.5363, 0.169], ["H", "2i", 0.0612, 0.6366, 0.4568], ["H", "2i", 0.0706, 0.1467, 0.8616], ["H", "2i", 0.1029, 0.8108, 0.3853], ["H", "2i", 0.1018, 0.9014, 0.8301], ["H", "2i", 0.1435, 0.0788, 0.3723], ["H", "2i", 0.1826, 0.6087, 0.8929], ["H", "2i", 0.1751, 0.3357, 0.8305], ["H", "2i", 0.2157, 0.2802, 0.2427], ["H", "2i", 0.2107, 0.5138, 0.6265], ["H", "2i", 0.2625, 0.8232, 0.7804], ["H", "2i", 0.2857, 0.8075, 0.5372], ["H", "2i", 0.2493, 0.8939, 0.1944], ["H", "2i", 0.2986, 0.4983, 0.3467], ["H", "2i", 0.3614, 0.359, 0.0922], ["H", "2i", 0.3832, 0.4429, 0.7122], ["H", "2i", 0.3875, 0.1716, 0.026], ["H", "2i", 0.4108, 0.9204, 0.1006], ["H", "2i", 0.4325, 0.5815, 0.6053], ["H", "2i", 0.4211, 0.7154, 0.2557], ["H", "2i", 0.4595, 0.076, 0.2697], ["H", "2i", 0.5012, 0.3519, 0.9814], ["H", "2i", 0.5091, 0.1217, 0.5777], ["Al", "2i", 0.2321, 0.1121, 0.6603], ["C", "2i", 0.036, 0.595, 0.854], ["C", "2i", 0.1165, 0.8119, 0.7412], ["C", "2i", 0.1341, 0.7727, 0.4879], ["C", "2i", 0.1333, 0.1678, 0.4644], ["C", "2i", 0.198, 0.2238, 0.8462], ["C", "2i", 0.2041, 0.3709, 0.3333], ["C", "2i", 0.3215, 0.4741, 0.6108], ["C", "2i", 0.3703, 0.2794, 0.9941], ["C", "2i", 0.4005, 0.9396, 0.2139], ["C", "2i", 0.4985, 0.1474, 0.6912]], "relaxed_in": "r²SCAN+rVV10", "starting_structure": "a measured one from the Crystallography Open Database"}, "ground_state": {"method": "r²SCAN+rVV10", "program": "dft", "energy_above_hull_meV_per_atom": 193, "magnetic_order": "none"}, "notes_on_the_results": {"notes": ["Without the coupling, neither edge is a threefold level that lies clear of the other bands, so no split-off energy is given.", "The remaining notes are on the crystal's structure and ground state.", "Its volume ends 5% smaller than in the measured structure from which it began. The calculation leaves out thermal and zero-point expansion."]}, "run_times": {"this_property": ["r²SCAN single point, 2 runs (76 atoms): 8 s (18 k-points) and 25 s (80 k-points) on 16 vCPUs (AMD EPYC).", "r²SCAN single point with band energies, 2 runs (76 atoms, 18 k-points): 9 s (bands at 8 k-points) and 23 s (bands at 76 k-points) on 16 vCPUs (AMD EPYC).", "r²SCAN+SOC single point with band energies (76 atoms, 18 k-points, with a search for the band edges over many further k-points): 30 s on 16 vCPUs (AMD EPYC).", "Together these used 25 vCPU-minutes."]}}